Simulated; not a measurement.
{"capacitor": "A film of polar (Pca2₁) Hf₀.₅Zr₀.₅O₂ (001), 8 cation planes thick, at the polar bulk's lattice, between Cr(110) electrodes", "model": "It's a periodic stack at 0 K, which starts as one domain with abrupt, coherent interfaces, though the search may move their outermost anions. One slab of the electrode joins the film's top to the next image's bottom, which shorts the capacitor. The cell's area is 79.2 Å², each plane has 6 of the film's cations, and the electrodes are strained onto it. The alloy is one ordered arrangement, with the same composition in every layer, so its gap can differ from a random alloy's. Unless a change is named, the film starts stoichiometric, with each face ending in half of a plane of O, one for each outermost cation. Polarisation is counted from the cubic fluorite's, with every O kept between its two planes of cations.", "method": "Plane-wave PAW DFT in VASP 6.6.1 at 520 eV, with 3 irreducible k-points, Gaussian smearing of 0.15 eV and no spin. For each face the learned potential PET-MAD proposed structures, from a basin-hopping search of the registry and the outermost atoms' places, at one orientation of the electrode. Where it found several low ones, they were ranked by three DFT steps each, in a film of 6 cation planes whose middle was held as in the bulk. The whole stack's atoms and its third cell vector were then relaxed in r²SCAN+rVV10, with PET-MAD proposing the steps. Every other method is a single point on that structure. A barrier is the distance from the Fermi level to the film's band edge, extrapolated to its outermost cations along the straight line of the electrostatic potential at its middle's atoms, whose slope is the field. In a polar (001) fluorite that line is fitted with a tail from each face, which falls to 31% a plane, so its field is the one that the middle would have without the faces' distortions. r²SCAN+rVV10's edges are those of a crystal that repeats the film's middle, on a Γ-centred mesh and without spin–orbit coupling. Each other method's edges are those, moved by its difference from r²SCAN+rVV10 in the bulk. r²SCAN+rVV10, PBEsol, LDA and RPBE, whose gaps are too small, are each self-consistent in the whole stack. The values with HSE06's edges keep r²SCAN+rVV10's potential and Fermi level in the stack. The polarisation is the Berry phase of the crystal that repeats the middle, and the displacement field adds the electrons' response to the film's field, by PBEsol's optical permittivity. A layer's offset is null where it lacks a fifth or more of the bulk's anions. A contact is a pair within 1.2 times the sum of its covalent radii, and isn't a bond where anions lie between two metals.", "known_errors": "These ideal interfaces miss our marks against measured ones, which are rough, oxidised and full of defects. Our 52 barriers with HSE06's edges are a mean of 0.6 eV (28%) off, counting three that we couldn't calculate as wholly wrong, and their changes between electrodes 0.47 eV (94%), with 71% of signs right. In GaN the Fermi level always came out too near the valence band, by up to 1.2 eV. In our own tests, HSE06 in the whole stack differed from its edges alone by a mean of 0.15 eV, and by up to 0.7 (25%). An electrode twice as thick moved two stacks' barriers by up to 0.07 eV (3%), and Quantum ESPRESSO matched VASP's PBEsol barriers to a mean of 0.01 eV (under 1%). The barriers' changes on switching also miss our mark. Eight are a mean of 0.7 eV (130%) from measured ones, which is worse than guessing no change. SrRuO₃'s screening length on BaTiO₃ is 2.1 and 3.4 times two measured ones. An electrode twice as thick moved two stacks' changes by 0.05 eV (14 and 10%). Faces of nearly the same energy can have very different barriers, and the search can miss a lower one. Between HfO₂, Hf₀.₅Zr₀.₅O₂ and ZrO₂ on one electrode, beyond the usual shift between those films, 30% of the barriers differed by over 0.25 eV (14% of their mean), and the worst by 2.5 eV, which can reverse the change on switching. So such a difference may come from the face that was found, and not from the film or electrode.", "numerical_checks": "The relaxation took 6 DFT points, and left a largest force of 0.027 eV/Å. With the faces' tails fitted, r²SCAN+rVV10's voltage across the film, as the top's barrier less the bottom's, is 0.30 V, where a plain line gives 0.08. A single point with spin gave no converged result. A finer k-mesh moves PBEsol's barriers by up to 0.005 eV (0.1% of its gap), and the voltage across the film from 0.289 to 0.291 V (by 1%).", "doubts": ["The electrode is strained by up to 5.4%."], "the_film's_bulk": {"lattice": "stress-free", "atoms_in_its_cell": 12, "that_cell's_r²SCAN+rVV10_edges_A": [5.245, 5.035, 5.057], "angles_deg": [90.0, 90.0, 90.0], "gaps_eV": {"r²SCAN+rVV10": 4.59, "PBEsol": 4.03, "LDA": 3.97, "RPBE": 4.14, "TASK": 5.33, "HSE06": 5.75}, "the_polar_phase's_r²SCAN+rVV10_polarisation_across_the_film_uC_per_cm2": 54.7, "its_PBEsol_optical_permittivity": 5.22}, "the_electrodes": {"crystal": "bcc Cr", "face": "Cr(110)", "r²SCAN+rVV10_bulk_a_b_c_A": [2.82, 2.82, 2.82], "principal_strains_to_fit_the_film_percent": [-0.7, -5.4], "atomic_planes": 5, "atoms_in_its_first_plane": {"Cr": 15}}, "on_switching": {"about": "The downward state is the upward one inverted. Each polarity has its own lowest interfaces, so these include any change in their bonding or registry, which a real electrode may not follow. The effective screening length is ε₀ times the barrier's change over the displacement field's, and is negative where that bonding outweighs the imperfect screening.", "either_electrode": {"electron_barrier_with_the_polarisation_pointing_away_less_towards_it_eV": {"r²SCAN+rVV10": -0.3, "PBEsol": -0.29, "LDA": -0.28, "RPBE": -0.3, "the_methods_agree_in_sign": "yes", "PBEsol_on_a_finer_k-mesh": -0.29}, "r²SCAN+rVV10_effective_screening_length_A": -0.023}}, "polarised_upwards": {"outcome": "It stays polar, with 104% of the bulk's polarisation across its middle.", "between_the_outermost_cation_planes_A": 17.58, "barriers_at_the_bottom_and_top_eV": {"HSE06's edges on r²SCAN+rVV10's line-up": {"for_electrons": [2.08, 2.38], "for_holes": [3.7, 3.4]}, "r²SCAN+rVV10": {"for_electrons": [1.65, 1.95], "for_holes": [2.97, 2.67]}, "PBEsol": {"for_electrons": [1.4, 1.69], "for_holes": [2.65, 2.37]}, "LDA": {"for_electrons": [1.35, 1.63], "for_holes": [2.65, 2.37]}, "RPBE": {"for_electrons": [1.46, 1.76], "for_holes": [2.7, 2.41]}, "PBEsol_on_a_finer_k-mesh": {"for_electrons": [1.4, 1.69], "for_holes": [2.65, 2.36]}}, "upward_field_in_the_film_MV_per_cm": {"r²SCAN+rVV10": 1.7, "PBEsol": 1.6, "LDA": 1.6, "RPBE": 1.7}, "r²SCAN+rVV10_in_the_middle": {"upward_polarisation_of_its_structure_at_no_field_uC_per_cm2": 57.1, "upward_displacement_field_uC_per_cm2": 57.9, "strain_across_the_film_percent": -0.3}, "r²SCAN+rVV10_cation_planes_from_the_bottom": {"height_A": [0.0, 2.51, 5.04, 7.56, 10.09, 12.61, 15.12, 17.58], "cations'_offset_above_their_layer's_anions_A": [null, 0.28, 0.3, 0.3, 0.31, 0.31, 0.32, null], "that_offset_in_the_bulk_A": [0.29, 0.29, 0.29, 0.29, 0.29, 0.29, 0.29, 0.29], "states_at_the_Fermi_level_per_eV_and_cation": [0.1, 0.0066, 0.00029, 2.6e-05, 4.8e-05, 0.00065, 0.0078, 0.17], "cations'_mean_Bader_charge_e": [2.44, 2.67, 2.67, 2.67, 2.67, 2.67, 2.67, 2.28]}, "r²SCAN+rVV10_interfaces": {"bottom": {"outermost_cations_to_the_electrode's_first_plane_A": 2.71, "that_plane's_buckling_A": 0.3, "outermost_non-metals'_heights_beyond_those_cations_A": {"O": [1.15, 1.16, 1.32, 1.33, 1.37, 1.41]}, "contacts_from_the_film_to_the_electrode": [{"pair": "O–Cr", "per_nm2": 20.2, "shortest_and_mean_A": [1.9, 1.99]}, {"pair": "Hf–Cr", "per_nm2": 15.1, "shortest_and_mean_A": [2.84, 3.32]}, {"pair": "Zr–Cr", "per_nm2": 16.4, "shortest_and_mean_A": [2.94, 3.24]}], "Bader_charge_of_the_electrode's_nearer_half_e_per_nm2": 3.56, "outermost_non-metals'_mean_Bader_charges_e": {"O": -1.3}, "search": "PET-MAD relaxed 192 structures, and DFT tried 4. In J/m² over the chosen one they had 0.00, 0.04, 0.11, 0.10 in r²SCAN+rVV10, roughly, and 0.00, 0.04, 0.08, 0.11 on PET-MAD."}, "top": {"outermost_cations_to_the_electrode's_first_plane_A": 2.44, "that_plane's_buckling_A": 0.59, "outermost_non-metals'_heights_beyond_those_cations_A": {"O": [0.18, 0.24, 0.28, 0.53, 0.61, 0.94]}, "contacts_from_the_film_to_the_electrode": [{"pair": "O–Cr", "per_nm2": 11.4, "shortest_and_mean_A": [1.94, 2.02]}, {"pair": "Zr–Cr", "per_nm2": 20.2, "shortest_and_mean_A": [2.69, 3.16]}, {"pair": "Hf–Cr", "per_nm2": 18.9, "shortest_and_mean_A": [2.69, 3.16]}], "Bader_charge_of_the_electrode's_nearer_half_e_per_nm2": 0.35, "outermost_non-metals'_mean_Bader_charges_e": {"O": -1.31}, "search": "PET-MAD relaxed 192 structures, and DFT tried 4. In J/m² over the chosen one they had 0.05, 0.22, 0.00, 0.03 in r²SCAN+rVV10, roughly, and -0.03, -0.01, 0.00, 0.01 on PET-MAD."}}, "r²SCAN+rVV10_structure": {"formula": "O96Zr24Hf24Cr75", "cell_A": [[5.247, 5.035, 0.0], [-5.242, 10.07, 0.0], [1.018, -2.157, 30.943]], "only_these_atoms_are_printed": "those from 0.7 Å inside the outermost cations' planes to 3.7 Å outside", "atoms_x_y_z_A": "Cr -3.25 6.42 -2.88; Cr -4.91 9.89 -2.85; Cr -0.47 10.22 -2.79; Cr 3.17 3.35 -2.78; Cr -1.49 2.95 -2.77; Cr -2.90 8.76 -2.77; Cr 0.91 4.47 -2.74; Cr -2.53 11.22 -2.71; Cr 1.33 6.68 -2.68; Cr -1.21 5.43 -2.67; Cr -0.03 12.45 -2.66; Cr 1.66 9.19 -2.62; Cr 0.67 2.04 -2.62; Cr -0.78 7.72 -2.58; Cr 3.37 5.73 -2.58; O -1.57 9.16 -1.41; O -4.43 8.69 -1.37; O 0.78 8.05 -1.33; O -1.93 4.13 -1.32; O 0.68 3.39 -1.16; O 3.37 4.29 -1.15; Zr -2.77 7.61 -0.05; Zr 2.44 2.63 -0.03; Zr 2.47 7.57 -0.01; Hf -0.17 4.94 0.02; Hf -0.15 10.00 0.02; Hf 5.08 4.97 0.04; O -1.81 11.01 0.67; O 0.80 11.65 0.69; Hf 0.14 2.53 17.48; Zr 2.78 4.97 17.56; Hf 0.13 12.65 17.57; Zr -2.39 4.88 17.62; Zr -2.50 10.07 17.62; Hf 0.25 7.68 17.62; O 2.23 6.94 17.76; O -3.18 12.01 17.81; O 4.71 5.71 17.86; O -0.67 10.87 18.11; O -0.70 5.98 18.19; O -3.41 6.59 18.52; Cr 2.52 7.01 19.68; Cr 1.97 2.23 19.76; Cr -1.79 6.72 19.82; Cr 4.71 5.84 19.84; Cr 0.18 5.45 19.91; Cr 1.02 10.29 19.93; Cr -1.14 11.31 19.98; Cr -3.92 7.71 20.08; Cr -0.86 13.62 20.12; Cr -0.15 3.16 20.14; Cr -1.47 8.93 20.15; Cr 2.22 4.51 20.16; Cr -3.70 9.93 20.17; Cr 2.99 9.18 20.21; Cr 0.62 7.97 20.27"}}, "run_times": ["r²SCAN+rVV10 relaxation of the film's bulk crystal in VASP (12 atoms): 974 s on 32 vCPUs (AMD EPYC).", "r²SCAN+rVV10, PBEsol, LDA, RPBE, TASK band edges of the film's bulk crystal in VASP (12 atoms): 110 s on 32 vCPUs (AMD EPYC).", "HSE06 band edges of the film's bulk crystal in VASP (12 atoms): 2,856 s on 32 vCPUs (AMD EPYC).", "r²SCAN+rVV10 Berry phases and PBEsol optical permittivity of the film's bulk crystal in VASP (12 atoms): 1,084 s on 32 vCPUs (AMD EPYC).", "r²SCAN+rVV10 relaxation of an electrode's bulk crystal in VASP (2 atoms): 142 s on 16 vCPUs (AMD EPYC).", "search for an interface's structure with the learned potential PET-MAD, 2 runs (147 atoms): 1,001 to 1,019 s each on 32 vCPUs (AMD EPYC).", "first relaxation of a capacitor with the learned potential PET-MAD, 8 runs (183 to 219 atoms): 32 to 73 s each on 8 vCPUs (AMD EPYC, Intel Xeon).", "r²SCAN+rVV10 relaxation of a capacitor in VASP, with steps from PET-MAD, 8 runs (183 to 219 atoms): 5,856 to 14,456 s each on 32 vCPUs (AMD EPYC, Intel Xeon).", "r²SCAN+rVV10 single point of a capacitor in VASP, with Bader charges by critic2 (219 atoms): 4,288 s on 32 vCPUs (AMD EPYC).", "PBEsol, LDA, RPBE single points of a capacitor in VASP (219 atoms): 4,245 s on 32 vCPUs (AMD EPYC).", "PBEsol single point of a capacitor in VASP (219 atoms): 3,313 s on 32 vCPUs (Intel Xeon).", "r²SCAN+rVV10 single point of a capacitor with spin in VASP, with no result as it passed its time limit: 28,804 s on 32 vCPUs (AMD EPYC).", "single points of a capacitor in VASP, with no result: 7,745 s on 32 vCPUs (AMD EPYC).", "r²SCAN+rVV10 band edges and Berry phase of a crystal that repeats the film's middle in VASP (12 atoms): 78 s on 32 vCPUs (AMD EPYC)."]}